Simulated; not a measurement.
{"formula": "SrV10O15", "space_group": "Cmce", "property": "band gap and magnetic moments under pressure", "method": {"name": "r²SCAN+U (U = 1 eV on V), from cells of slightly less and more volume with the shape and atoms relaxed, at 0 K", "program": "dft", "known_error": "In our tests of r²SCAN on nine mostly stiff crystals without moments, the gap's dE/d ln V was on average 1.0 eV from the measured one and its dE/dP 7 meV per GPa, though a soft crystal's error per GPa can be many times that, and those tests say nothing of a magnet's slopes."}, "notes": ["The remaining notes are on the crystal's structure and ground state.", "In our tests on oxides, the gap in r²SCAN with a U missed measured ones by 0.5 eV on average, and was about as often too wide as too narrow.", "r²SCAN+U can choose the wrong magnetic order, or give one to a crystal that really has none."], "caution": "Some of these results are doubtful; see the notes after them.", "values": {"gap_slope_with_pressure_meV_per_GPa": null, "gap_slope_with_log_volume_eV": null, "least_direct_gap_slope_with_log_volume_eV": 0.77, "log_moment_slope_with_log_volume": 0.34, "hydrostatic_bulk_modulus_GPa": 172}, "structure": {"cell": {"a": 11.558, "b": 10.162, "c": 9.466}, "sites": [["Sr", "4a", 0, 0, 0], ["V", "8f", 0, 0.1785, 0.3693], ["V", "16g", 0.1246, 0.0853, 0.6432], ["V", "16g", 0.2444, 0.1661, 0.1179], ["O", "4b", 0.5, 0, 0], ["O", "8d", 0.2588, 0, 0], ["O", "8e", 0.25, 0.3226, 0.25], ["O", "8f", 0, 0.1523, 0.7609], ["O", "16g", 0.122, 0.2612, 0.0048], ["O", "16g", 0.1252, 0.0875, 0.2561]], "relaxed_in": "r²SCAN+U (U = 1 eV on V)", "starting_structure": "a measured one from the Crystallography Open Database"}, "ground_state": {"method": "r²SCAN+U", "program": "dft", "energy_above_hull_meV_per_atom": 0, "band_gap_eV": 0.84, "magnetic_order": "antiferromagnetic", "kind_of_order_is_decided_in_this_method": false}, "notes_on_the_results": {"notes": ["With 2% less and more volume (steps of 0.02 in ln V), and the shape and atoms relaxed, in the same magnetic order, the pressure changes by +3.57 and −3.31 GPa, which is a bulk modulus of 172 GPa. Each 1% of volume changes a by 0.33%, b by 0.36% and c by 0.31%.", "The r²SCAN+U gap changes by −23 meV when squeezed and by +12 meV when stretched. Those make no single slope, as the top of the valence bands moves to another k-point when stretched. The squeezed side alone gives a dE/d ln V of 1.15 eV and the stretched side 0.58, and neither counts as a result.", "The least direct gap changes by −19 meV when squeezed and by +12 meV when stretched, so its dE/d ln V is 0.77 eV and its dE/dP is −4.5 meV per GPa. The two sides differ, so that slope is rough.", "The integral of the spin density's size, which is 0.82 μB per atom, changes by −0.71% when squeezed and by +0.67% when stretched, so d ln m/d ln V is 0.34.", "A slope of under 1 eV in the volume is within the method's error, so even its sign is unsure.", "The remaining notes are on the crystal's structure and ground state.", "The magnetic order is undecided, since the lowest states are too close to rank with confidence.", "In its magnetic order, a distortion strains the crystal by up to 0.3% and shifts atoms by up to 0.02 Å, which is averaged out in the structure that is given."]}, "run_times": {"this_property": ["r²SCAN+U relaxation in a fixed cell, 7 runs (52 atoms, 72 k-points, spin-polarised): from 3.8 min (2 steps) to 8.6 min (5 steps) on 16 vCPUs (AMD EPYC), summing to 46 min.", "r²SCAN+U single point with band energies, 3 runs (52 atoms, 72 k-points, bands at 41 k-points, spin-polarised): 3.0 to 3.1 min each on 16 vCPUs (AMD EPYC), summing to 9.1 min.", "Together these used 15 vCPU-hours."]}}